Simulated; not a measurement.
{"title": "A matched pair for the selective deposition of Ru: Ru(dmbd)(CO)₃, with butanal as the inhibitor, on TiN(100) and on Si₃N₄", "precursor": "Ru(dmbd)(CO)₃ [tricarbonyl(2,3-dimethylbutadiene)ruthenium]", "inhibitor": "butanal", "co-reactant": "H₂ [hydrogen]", "series": ["Selective deposition: each precursor, after butanal, on two surfaces. The first is bare TiN(100), and the second is amorphous Si₃N₄ with 4.3 NH₂ and 4.3 NH per nm²", "Selective deposition: Ru(dmbd)(CO)₃ [tricarbonyl(2,3-dimethylbutadiene)ruthenium], after each inhibitor, on two surfaces. The first is bare TiN(100), and the second is amorphous Si₃N₄ with 4.3 NH₂ and 4.3 NH per nm²"], "method": "Plane-wave PAW DFT, on periodic slabs. Learned potentials quenched any glass and proposed the poses and paths, and r²SCAN+rVV10 refined the lowest, so it gives the structures, bond lengths and charges. The other functionals' energies are single points on those structures, with hybrids only where the slab has a gap. A lower pose or path may exist, and only a few sorts of first reaction were searched. On a layer those were up to three sorts at what is left of the surface, and one attack on the inhibitor.", "known_errors": "Such calculations failed our test of whether they predict a measured selectivity. A kinetic rule, which we fixed beforehand, turned their energies into a call of growth on one surface, on the other, or with no selectivity. It was right for 22 of 50 published cases (44%), where always saying “no selectivity” is right for 25. Of the 25 selective cases it got 6 and had 3 backwards, and it called 9 of the other 25 selective. Where all the functionals agreed it was right for 19 of 38. On 24 further cases it got 11, as does that same guess. This tests the slabs, the energies and that rule together, and says nothing of any one energy's accuracy. The simpler comparisons of rates that are given here weren't tested themselves, and neither they nor the methods' agreement should be read as a forecast of whether or where a film grows. Each surface is one small, ideal patch, which is taken to stay as it is. A rate is that of the most reactive site that was found, however scarce, so a face with few such sites can seem as reactive as one with many. Steps, grain boundaries, dirt, later reactions, the precursor's decomposition in the gas and the growth of nuclei are left out, so a ratio of first steps' rates isn't a film's selectivity. This method's transition states missed our check against measurements: r²SCAN+rVV10 put 18 of 19, mostly of small molecules on silicon and metals, lower against the gas than experiments do, and was off by 0.38 eV on average (76% of their mean size, or 3.7 decades in a rate at 250 °C), and rev-vdW-DF2 by 0.30 eV (59%). A second check judged r²SCAN+rVV10's mean errors by pass marks that we fixed beforehand. Its measurements are mostly of small molecules, and its desorptions mostly of weakly bound ones, near 200 K. The 55 free-energy barriers to desorption from metals were 22% off, mostly too high, which passes, but is no better than guessing one value for all (rev-vdW-DF2 was 30% off, mostly too low, and misses). Without Au and Ag r²SCAN+rVV10's error is 32%, which would miss. The 31 on bare oxides and graphite were 18% off, which passes (rev-vdW-DF2 was 29% off, and misses). The 20 prefactors of desorption were 1.5 decades off, mostly too high, which only just passes, but is no better than guessing one value for all. The 16 free-energy barriers to a first reaction on metals were 26% off, mostly too low, which misses (rev-vdW-DF2 was 26% off, mostly too low, and misses). The 14 free-energy barriers to a layer's decomposition on metals were 51% off, mostly too high, which misses, and is no better than guessing one value for all (rev-vdW-DF2 was 50% off, and misses). The worst was four times too high, in a perfect layer that left its fragments no free site, and 3 more layers gave no value. The 10 chances that a precursor reacts at a collision were 4.2 decades off, too high in 8, which misses, and is no better than guessing one value for all (rev-vdW-DF2 was 4.0 decades off, too high in 8, and misses). About half of those references are our estimates from the dose that saturates a face, whereas the calculation is for its best site. The 12 chances that H₂ or CH₄ reacts at a collision with a metal were 1.6 decades off, too high in 12, which passes (rev-vdW-DF2 was 1.0 decades off, too high in 10, and passes). The 43 full layers' densities were 27% off, which misses. On metals the outcome was right for 42 of 43 molecules that react on heating, and 18 of 27 that leave whole, which misses. Another 5 of its slowest cases hadn't ended. No rate was checked for a precursor of Mo, Ru or Hf, on a native oxide, or for any precursor on a layer. The Si₃N₄ slab isn't in its lowest form. The values here count from the slab as it was prepared, unless they say otherwise.", "definitions": "Energies are electronic ones, in eV, with no zero-point term. A binding energy, a top and a reaction energy count from the surface and the molecule apart, and are negative where they lie lower. A reaction's top is its highest saddle, or what stands in for one, and its products may lie higher still. Its barrier is that top above the whole molecule's bound state, as it's given. No barrier was searched between that state and the gas or a path's start, so the desorption barrier is taken as the binding's size. A reaction's values are those of the site where its path was followed, and its product may lie lower at another. A table of the fastest reaction's rates takes each method's own fastest at each temperature. But on a layer each reaction's way in from the gas was followed too, and gives the top where it's the harder step. A layer's loss counts from the intact layer, with any co-reactant apart. It's that of one of the better-held molecules, so a weaker one may go sooner, and the last ones later. A method that has no value for it is given r²SCAN+rVV10's in the fates. Those and the uptakes are a freshly dosed layer's, before any co-reactant. A star marks what is bound to the surface, and ·H a molecule or ligand that has taken up a hydrogen.", "rates": {"about": "Rates are by transition-state theory, from each named method's energies on r²SCAN+rVV10's structures, with a value for each temperature. The spread is the range of the methods' logarithms. rev-vdW-DF2 and optB88-vdW are close kin, so their agreement shows little. Gases are ideal, with their translation, rigid rotation, symmetry number and spin. Calculated vibrations are r²SCAN+rVV10's harmonic ones, of the whole molecule and of the surface's light atoms that it engages. A small imaginary one counts as real, and any under 50 cm⁻¹ is raised to that. Estimated vibrations come from a rule of ours, which turns a gas's rigid motions into soft vibrations and is fitted to calculated ones, so their prefactors are only typical ones. On 919 calculated states, most of them outside that fit, it misses the free energy's thermal part by 12% on average (about 13-fold in a rate at 280 °C), and by far more with bulky ligands, so it's shifted to match a like calculated state where there is one. For a bulky precursor that is bonded or reacting on an insulator's layer, that shift instead comes from fits of ours to how tightly its structure is held, made on about 4,000 calculated states. With each face left out in turn, they miss those states' thermal part by 5% on average (about threefold in a rate at 250 °C). They're less sure in the most crowded states, and at a top that is no saddle. On a conductor's layer the same fits are used, and are less sure, since they were made on insulators. They're corrected there by half of their mean miss on the clean face, for that precursor or else for others. Every site is taken to cover 0.2 nm², to match the calculated one, to ignore its neighbours and to trap each molecule that strikes it while it's empty. Desorption follows from that by detailed balance. “At once” marks a constant over kT/h, about 10¹³ s⁻¹, where this theory fails and no spread is given. A reaction's rate is how fast an unreacted site is converted for good, if that were its only reaction. A product can fall back until its by-product leaves, or until a further step uses it up, which is assumed to take a second. Only the time that a site spends unreacted is counted, so a rate can exceed that step's. A layer's group that leaves as a molecule counts as lost only once it's in the gas. An H atom that splits off an arriving molecule on a metal is assumed not to return. The rate includes the wait for a molecule, so it can't exceed the collisions, and methods that all reach that limit may still differ on the barrier. Tunnelling, other conformers and a weakly bound molecule's free gliding are left out, so the spread isn't the whole error. These are single steps on an ideal face, and not rates of growth.", "celsius": [150, 250, 350], "pressures_Pa": {"precursor": 10, "inhibitor": 100, "co-reactant": 100}}, "surfaces": {"TiN(100)": {"is": "bare TiN(100)", "work_function_eV": {"r²SCAN+rVV10": 2.79}}, "Si₃N₄": {"is": "amorphous Si₃N₄ with 4.3 NH₂ and 4.3 NH per nm²", "note": "This is one patch of 1.2 nm² of one glass, whose sites differ from each other and from other patches'. Its top has tetrahedra that share an edge, which may be unusually reactive.", "slab's_band_edges_from_the_vacuum_eV": {"r²SCAN+rVV10": {"highest_filled": -4.53, "lowest_empty": -0.76}, "HSE06-D3(BJ)": {"highest_filled": -5.15, "lowest_empty": -0.75}}}}, "precursor_on_the_clean_surfaces": {"TiN(100)": {"cell": "1.16 nm², 104 atoms before the gas, 3×3 k-points and 540 eV", "whole_molecule": {"held_by": "3 bonds between its O and the face's Ti and 4 bonds between its C and the face's Ti", "shortest_distances_Å": {"its O to the face's Ti": 2.14, "its C to the face's Ti": 2.27}, "its_most_stretched_bond": "C–O, by 6%", "bader_charge_of_the_bound_molecule_e": -1.29, "binding_energy_eV": {"r²SCAN+rVV10": -1.79, "rev-vdW-DF2": -1.26, "optB88-vdW": -1.52, "spread": "0.53 eV (30%)"}, "vibrations": "calculated", "desorption": {"log10_prefactor_per_second_at_250_C": 20.4, "log10_rate_constant_per_second": {"r²SCAN+rVV10": [-0.4, 3.6, 6.3], "rev-vdW-DF2": [5.9, 8.7, 10.6], "optB88-vdW": [2.8, 6.2, 8.5], "spread": [6.3, 5.1, 4.3]}}}, "fastest_reaction_by_r²SCAN+rVV10_at_250_C": {"equation": "Ru(dmbd)(CO)₃ → Ru(CO)₃* + dmbd*", "doubts": ["Some of these results are doubtful; see the notes after them."], "sort": "scission of its Ru–dmbd bond", "lengths_at_its_top_Å": {"Ru–C, parting": 4.35}, "bader_charge_of_the_gas's_atoms_at_its_end_e": -1.04, "vibrations": "calculated and estimated", "log10_prefactor_per_second_at_250_C": 13.1, "notes_on_the_results": {"doubts": ["A constrained structure stands in for its transition state, so its rate is rough.", "On its path the molecule comes near its periodic image, so the values include that contact."]}}, "other_reactions": [{"equation": "Ru(dmbd)(CO)₃ → RuC₉H₁₀O₃*, with new covalent bonds", "notes_on_the_results": {"doubts": ["At 250 °C its product mostly falls back."]}}, {"equation": "Ru(dmbd)(CO)₃ → Ru(dmbd)(CO)₂* + CO*", "doubts": ["Some of these results are doubtful; see the notes after them."], "notes_on_the_results": {"doubts": ["At 250 °C its product mostly falls back.", "Its reaction energy is that of a lower form of the product, to which no way was calculated."]}}]}, "Si₃N₄": {"cell": "1.16 nm², 105 atoms before the gas, 1×1 k-points and 540 eV", "doubts": ["Some of these results are doubtful; see the notes after them."], "whole_molecule": {"held_by": "no bond or hydrogen bond, going by distances", "shortest_distances_Å": {"its C to the face's H": 2.4}, "bader_charge_of_the_bound_molecule_e": -0.02, "binding_energy_eV": {"r²SCAN+rVV10": -0.78, "rev-vdW-DF2": -0.67, "optB88-vdW": -0.92, "HSE06-D3(BJ)": -0.88, "ωB97M-V": -0.84, "spread": "0.25 eV (32%)"}, "vibrations": "calculated", "desorption": {"log10_prefactor_per_second_at_250_C": 17.9, "log10_rate_constant_per_second": {"r²SCAN+rVV10": [9.8, 11.4, 12.4], "rev-vdW-DF2": [11.2, 12.5, "at once"], "optB88-vdW": [8.2, 10.1, 11.3], "HSE06-D3(BJ)": [8.6, 10.4, 11.6], "ωB97M-V": [9.1, 10.8, 11.9], "spread": [3.0, 2.4, null]}}}, "fastest_reaction_by_r²SCAN+rVV10_at_250_C": {"equation": "Ru(dmbd)(CO)₃ → Ru(dmbd)(CO)₂* + CO", "sort": "loss of its CO to the gas", "lengths_at_its_top_Å": {"Ru–C, parting": 1.86, "Ru–N, forming": 2.95}, "reaction_energy_with_the_by_product_in_the_gas_eV": {"r²SCAN+rVV10": 0.2, "rev-vdW-DF2": 0.27, "optB88-vdW": 0.02, "HSE06-D3(BJ)": 0.03, "ωB97M-V": -0.07, "spread": "0.34 eV (170%)"}, "desorption_barrier_of_the_by_product_eV": {"r²SCAN+rVV10": 0.16, "rev-vdW-DF2": 0.13, "optB88-vdW": 0.21, "HSE06-D3(BJ)": 0.18, "ωB97M-V": 0.16, "spread": "0.08 eV (50%)"}, "vibrations": "calculated", "log10_prefactor_per_second_at_250_C": 13.6}, "other_reactions": [{"equation": "Ru(dmbd)(CO)₃ → RuC₉H₁₀O₃(NH₂)*, with what it took from the face in brackets"}, {"equation": "N–H* + Ru(dmbd)(CO)₃ → N–Ru(CO)₃(dmbd·H)*", "notes_on_the_results": {"doubts": ["At 250 °C its product mostly falls back.", "A path with a saddle 0.88 eV lower was passed over, for its poorer product or its other stages."]}}], "notes_on_the_results": {"doubts": ["D3's coefficients for Ru switch near these structures, by a step of about 0.09 eV for each such atom, so HSE06-D3(BJ)'s values are less sure."]}}}, "inhibitor_on_the_clean_surfaces": {"TiN(100)": {"cell": "1.16 nm², 104 atoms before the gas, 3×3 k-points and 540 eV", "whole_molecule": {"held_by": "1 bond between its O and the face's Ti and 1 bond between its C and the face's Ti", "shortest_distances_Å": {"its O to the face's Ti": 1.83, "its C to the face's Ti": 2.26}, "its_most_stretched_bond": "C–O, by 19%", "bader_charge_of_the_bound_molecule_e": -1.01, "binding_energy_eV": {"r²SCAN+rVV10": -1.59, "optB88-vdW": -1.39}, "vibrations": "calculated", "desorption": {"log10_prefactor_per_second_at_250_C": 18.6, "log10_rate_constant_per_second": {"r²SCAN+rVV10": [0.4, 3.9, 6.2], "rev-vdW-DF2": [5.1, 7.7, 9.4], "optB88-vdW": [2.8, 5.8, 7.9], "spread": [4.7, 3.8, 3.2]}}}, "fastest_reaction_by_r²SCAN+rVV10_at_250_C": {"equation": "butanal → C₄H₇O* + H*, by C–H scission, on the face's metal atoms", "doubts": ["Some of these results are doubtful; see the notes after them."], "sort": "scission of one of its C–H bonds on the face's metal atoms", "lengths_at_its_top_Å": {"C–H, parting": 1.64}, "bader_charge_of_the_gas's_atoms_at_its_end_e": -1.18, "vibrations": "calculated", "log10_prefactor_per_second_at_250_C": 13.5, "notes_on_the_results": {"doubts": ["By r²SCAN+rVV10 at 250 °C its H could return within a second, so its rate holds only if that H is carried off."]}}, "other_reactions": [{"equation": "butanal → C₄H₈O*, with new covalent bonds", "notes_on_the_results": {"doubts": ["At 250 °C its product mostly falls back."]}}, {"equation": "butanal → C₄H₇O* + H*, by C–H scission, with the H going to the face's N", "notes_on_the_results": {"doubts": ["At 250 °C its product mostly falls back."]}}]}, "Si₃N₄": {"cell": "1.16 nm², 105 atoms before the gas, 1×1 k-points and 540 eV", "whole_molecule": {"held_by": "1 hydrogen bond between its O and the face's H", "shortest_distances_Å": {"its O to the face's H": 2.05}, "bader_charge_of_the_bound_molecule_e": -0.04, "binding_energy_eV": {"r²SCAN+rVV10": -0.71, "rev-vdW-DF2": -0.63, "optB88-vdW": -0.8, "HSE06-D3(BJ)": -0.74, "ωB97M-V": -0.75, "spread": "0.17 eV (24%)"}, "vibrations": "calculated", "desorption": {"log10_rate_constant_per_second": {"r²SCAN+rVV10": [9.8, 11.2], "rev-vdW-DF2": [12.0], "optB88-vdW": [10.4, 11.4], "HSE06-D3(BJ)": [9.5, 11.0, 11.9], "ωB97M-V": [9.4]}}}, "fastest_reaction_by_r²SCAN+rVV10_at_250_C": {"equation": "butanal → C₄H₈O*, with new covalent bonds", "sort": "a reaction in which the face's Si–N bond parts", "lengths_at_its_top_Å": {"Si–N, parting": 1.89, "O–Si, forming": 2.53, "C–N, forming": 1.55}, "bader_charge_of_the_gas's_atoms_at_its_end_e": -0.49, "vibrations": "calculated", "log10_prefactor_per_second_at_250_C": 11.2}, "other_reactions": [{"equation": "N–H* + butanal → N–(butanal·H)* (one of its paths)", "doubts": ["Some of these results are doubtful; see the notes after them."], "notes_on_the_results": {"doubts": ["At 250 °C its product mostly falls back.", "A neighbouring proton served, and at the path's end its group hasn't got the reacting group's own in return.", "Its reaction energy is that of a lower form of the product, to which no way was calculated."]}}, {"equation": "N–H* + butanal → N–(butanal·H)* (one of its paths)", "doubts": ["Some of these results are doubtful; see the notes after them."], "notes_on_the_results": {"doubts": ["Its reaction energy is that of a lower form of the product, to which no way was calculated."]}}, {"equation": "NH₂* + butanal → N=C₄H₈* + H₂O"}]}}, "inhibitor_layers": {"TiN(100)": {"form": "a layer of C₄H₇O from butanal, held by O–Ti bonds (butanal → C₄H₇O* + ½ H₂)", "molecules_in_the_cell": 10, "molecules_per_nm2": 5.6, "height_Å": 6.5, "bonds_to_the_face": {"O–Ti": {"for_each_molecule": 1.0, "mean_Å": 1.87}, "C–Ti": {"for_each_molecule": 0.2, "mean_Å": 2.59}}, "share_of_the_face_hidden_from_above": 0.99, "widest_opening_from_above_Å": 0.6, "widest_opening_with_one_missing_Å": 0.5, "energy_of_adding_the_first_eV": {"r²SCAN+rVV10": -1.5, "rev-vdW-DF2": -1.24, "optB88-vdW": -1.39, "spread": "0.26 eV (17%)"}, "loss_by_H₂": {"equation": "C₄H₇O* + H₂ → butanal + H*", "doubts": ["Some of these results are doubtful; see the notes after them."], "note": "In r²SCAN+rVV10 its top is crossed far faster than this, and the rate is set by the escape of what leaves.", "reaction_energy_with_the_by_product_adsorbed_eV": {"r²SCAN+rVV10": 0.52, "rev-vdW-DF2": 0.58, "optB88-vdW": 0.53, "spread": "0.06 eV (12%)"}, "reaction_energy_with_the_by_product_in_the_gas_eV": {"r²SCAN+rVV10": 1.76, "rev-vdW-DF2": 1.54, "optB88-vdW": 1.75, "spread": "0.22 eV (12%)"}, "vibrations": "calculated", "log10_rate_per_molecule_per_second": {"r²SCAN+rVV10": [-11.5, -7.4, -4.7], "rev-vdW-DF2": [-8.9, -5.3, -3.1], "optB88-vdW": [-11.4, -7.3, -4.7], "spread": [2.6, 2.1, 1.6]}, "notes_on_the_results": {"doubts": ["The layer is crowded, in that its weakest molecule gains 0.4 eV less than a lone one in r²SCAN+rVV10. Any one molecule's loss can relieve that, so a fast loss may only thin the layer."]}}}, "Si₃N₄": {"doubts": ["Some of these results are doubtful; see the notes after them."], "height_Å": 5.4, "bonds_to_the_face": {"C–N": {"mean_Å": 1.43}, "O–Si": {"mean_Å": 1.67}}, "face's_protons_left_in_the_cell": {"N–H": 15}, "energy_of_adding_the_first_eV": {"r²SCAN+rVV10": -1.64, "rev-vdW-DF2": -1.47, "optB88-vdW": -1.55, "HSE06-D3(BJ)": -1.67, "ωB97M-V": -1.63, "spread": "0.20 eV (12%)"}, "notes_on_the_results": {"doubts": ["By r²SCAN+rVV10 this form wouldn't be taken up in 100 s at 100 Pa and then stay for a second, between 100 and 300 °C, so the layer may not form.", "The layer that we call full hides 18% of the face, not counting the face's own groups, and has an opening 9.6 Å wide. One more molecule can be added, and only our criterion on its energy stops the layer there."]}}}, "precursor_on_a_full_layer": {"TiN(100)": {"not_searched": ["The clean face's reaction Ru(dmbd)(CO)₃ → RuC₉H₁₀O₃*, with new covalent bonds wasn't searched here."], "whole_molecule": {"held_by": "no bond or hydrogen bond, going by distances", "shortest_distances_Å": {"its H to an inhibitor's H": 2.2}, "height_of_its_Ru_above_the_undisturbed_layer's_highest_heavy_atom_Å": 1.7, "bader_charge_of_the_bound_molecule_e": 0.0, "binding_energy_eV": {"r²SCAN+rVV10": -0.61, "optB88-vdW": -0.87}, "vibrations": "estimated", "desorption": {"log10_rate_constant_per_second": {"r²SCAN+rVV10": [12.5, "at once", "at once"], "rev-vdW-DF2": ["at once", "at once", "at once"], "optB88-vdW": [9.4, 11.1, 12.3]}}}, "fastest_reaction_by_r²SCAN+rVV10_at_250_C": {"equation": "[C₄H₇O]* + Ru(dmbd)(CO)₃ → [C₄H₇O]Ru(dmbd)(CO)₂* + CO, where the inhibitor's group is in square brackets", "doubts": ["Its by-product was started where a simple model of dispersion holds it well, so it may bind more strongly elsewhere on the surface."], "sort": "an attack at a lone pair of the inhibitor's O", "lengths_at_its_top_Å": {"Ru–C, parting": 3.16, "Ru–O, forming": 2.37}, "vibrations": "estimated", "log10_prefactor_per_second_at_250_C": 11.2}}}, "precursor_on_a_layer_with_one_molecule_missing": {"TiN(100)": {"not_searched": ["The clean face's reaction Ru(dmbd)(CO)₃ → RuC₉H₁₀O₃*, with new covalent bonds wasn't searched here."], "whole_molecule": {"held_by": "no bond or hydrogen bond, going by distances", "shortest_distances_Å": {"its H to an inhibitor's H": 2.15}, "height_of_its_Ru_above_the_undisturbed_layer's_highest_heavy_atom_Å": 1.5, "bader_charge_of_the_bound_molecule_e": -0.01, "binding_energy_eV": {"r²SCAN+rVV10": -0.63, "rev-vdW-DF2": -0.46, "optB88-vdW": -0.8, "spread": "0.34 eV (54%)"}, "vibrations": "estimated", "desorption": {"log10_rate_constant_per_second": {"r²SCAN+rVV10": [12.3, "at once", "at once"], "rev-vdW-DF2": ["at once", "at once", "at once"], "optB88-vdW": [10.2]}}}}, "Si₃N₄": "The cell holds one molecule, so this is the clean surface."}, "comparison": {"about": "These are calculated steps on ideal slabs, and no forecast of whether or where a film grows, even where the methods agree. A rule that we built on such steps called 22 of 50 published cases of selective deposition rightly (44%), where always saying “no selectivity” gets 25. What follows comes from the same states as the rates above. The precursor's uptake is how often an empty site gains it for at least a second. Where the bound molecule stays that long, every collision is assumed to count, less any that a calculated saddle before that state turns back. Otherwise it's the collisions times the chance of its likeliest reaction that leaves its central atom there. It has a range where a product can fall back or carry that atom off, or where the whole molecule, if it ignored its neighbours, would fill most sites but leaves within a second, as the further step that uses that state up takes a second or no time. Where r²SCAN+rVV10 has a by-product leave within that second, its calculated exit is the further step, and gives no range. By our own criterion the inhibitor stays where a lone molecule takes the layer's form within 100 s at 100 Pa, and then can't return to the gas within a second. A form that loses an H to a metal, or an acidic one to a bare metallic nitride's N or a metal's adsorbed O (whose hop to the metal is assumed), stays instead unless it's over 0.2 eV uphill in free energy, with that H adsorbed or gone as H₂ at 0.1 Pa, and always where we lack the H's energy. The layer is then taken to be complete, unless heat removes one of its molecules, or takes one over the top of a scission on a metal (other than a β hydrogen's), within a second, which may only thin it, and the precursor then has no rate. Nor has it where a form that wouldn't last crosses such a top, or loses one of two fragments other than H, sooner than it returns to the gas. Otherwise, where no form stays the surface is taken to be clean, though a few molecules may still break there, and where only another form does, whose layer wasn't calculated, the precursor has no rate. A layer is full by our own cut-off on what a further molecule gains, and a missing molecule's site is as it was before the inhibitor came. Further bonds, cross-links and reactions of a molecule's leftover ligands are left out, and only a few sorts of loss were searched. A form that has given off a by-product is assumed not to return, though on a hydroxylated oxide it might, by taking a neighbouring OH's proton.", "the_inhibitor's_fate": {"TiN(100)": {"note": "These leave out its decomposition, which has no calculated rate.", "r²SCAN+rVV10": ["stays unless it decomposes", "stays unless it decomposes", "stays unless it decomposes"], "rev-vdW-DF2": ["stays unless it decomposes", "stays unless it decomposes", "stays unless it decomposes"], "optB88-vdW": ["stays unless it decomposes", "stays unless it decomposes", "stays unless it decomposes"]}, "Si₃N₄": {"note": "These leave out its decomposition, which has no calculated rate.", "r²SCAN+rVV10": ["reacts too slowly to stay", "reacts too slowly to stay", "reacts too slowly to stay"], "rev-vdW-DF2": ["reacts too slowly to stay", "reacts too slowly to stay", "doesn't stay"], "optB88-vdW": ["reacts too slowly to stay", "reacts too slowly to stay", "doesn't stay"], "HSE06-D3(BJ)": ["reacts too slowly to stay", "reacts too slowly to stay", "stays"], "ωB97M-V": ["reacts too slowly to stay", "reacts too slowly to stay", "reacts too slowly to stay"]}}, "log10_of_the_precursor's_uptake_on_TiN(100)_over_that_on_Si₃N₄": {"without the inhibitor": {"rev-vdW-DF2": ["15.7 to 17.1", "12.1 to 13.4", "9.7 to 10.9"], "optB88-vdW": [14.2, 12.3, 10.6]}}, "at_250_C": {"the inhibitor": "By r²SCAN+rVV10, on TiN(100) the inhibitor stays unless it decomposes, and on Si₃N₄ it reacts too slowly to stay. On TiN(100) the layer's form lasts only if the H that it loses is carried off. On TiN(100) no rate is given for the layer's loss by heat. On Si₃N₄ the inhibitor would react in about 10^2.4 s, so a longer dose or a slightly lower barrier would leave some of it.", "without the inhibitor": "By r²SCAN+rVV10, on TiN(100) the precursor is taken up by reacting (Ru(dmbd)(CO)₃ → Ru(CO)₃* + dmbd*), at very roughly 10^4 s⁻¹. On TiN(100) the top is no saddle, so the rate is rough. On Si₃N₄ the precursor is taken up by reacting (Ru(dmbd)(CO)₃ → Ru(dmbd)(CO)₂* + CO), at under 10^-10 s⁻¹. Its calculated uptake is at least tenfold faster on TiN(100) by all 3 methods."}}, "run_times": {"about": "Measured hours of all the calculations that this pair draws on, most of which other records share. A card is a GPU.", "programs": ["dft", "dft", "PET-MAD-S 1.6.0", "simple-dftd3 1.7"], "r²SCAN+rVV10": {"core_hours": 2258.32, "card_hours": 0.53}, "rev-vdW-DF2": {"core_hours": 207.47}, "optB88-vdW": {"core_hours": 269.62}, "HSE06-D3(BJ)": {"core_hours": 16.33, "card_hours": 0.17}, "ωB97M-V": {"core_hours": 70.81, "card_hours": 0.31}, "searches, and other runs": {"core_hours": 1009.7, "card_hours": 0.35}}}